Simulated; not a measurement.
{"material": "amorphous In₆₆Zn₁₆Ga₁₁Sn₇ oxide", "nominal_atomic_percent": {"Ga": 4.48, "In": 26.88, "O": 59.27, "Sn": 2.85, "Zn": 6.52}, "how_its_cells_were_made": "The learned potential PET-MAD-S 1.6 cooled 6 melts of about 100 atoms (starting temperature 3000 to 3500 K) at 67 to 210 K/ps, with its pressure corrected to DFT's, to 45% of their starting temperature, and then to 300 K in a few ps. VASP, in r²SCAN+rVV10 without spin, then relaxed each glass's atoms and volume at 0 K. Springs kept the hot anions from pairing. So fast a quench leaves more disorder than a real glass has, and the composition may really crystallise or unmix.", "cell": "Number 6 of 6. One cell's values scatter about the glass's.", "atoms_in_the_cell": {"Ga": 4, "In": 26, "O": 57, "Sn": 3, "Zn": 6}, "structure": {"method": "A learned potential's quench, last relaxed in r²SCAN+rVV10 by our DFT code.", "cubic_cell_side_angstrom": 10.76, "positions_angstrom": {"Ga": [[10.76, 5.46, 4.4], [3.24, 4.12, 8.25], [10.51, 5.71, 7.77], [0.71, 0.18, 5.97]], "In": [[1.72, 3.38, 5.84], [2.34, 6.74, 6.69], [3.22, 6.82, 3.58], [7.01, 0.82, 6.23], [3.31, 3.85, 2.37], [0.5, 2.49, 2.44], [0.94, 3.5, 10.07], [0.64, 7.29, 1.51], [8.59, 8.33, 0.49], [3.29, 0.59, 1.18], [6.31, 0.23, 10.42], [4.27, 9.4, 6.43], [9.15, 10.37, 3.2], [9.6, 0.64, 8.51], [9.11, 2.87, 5.41], [4.87, 8.68, 9.33], [8.68, 5.5, 10.12], [3.56, 1.24, 8.89], [3.73, 1.22, 4.48], [7.9, 8.48, 7.74], [7.89, 6.0, 6.02], [3.37, 6.27, 0.19], [8.7, 2.53, 0.39], [0.25, 0.03, 0.54], [5.08, 4.2, 5.58], [6.12, 5.66, 2.33]], "O": [[0.61, 7.39, 7.72], [2.5, 10.61, 5.46], [4.75, 4.71, 1.04], [8.15, 1.06, 4.34], [6.63, 2.87, 5.0], [7.46, 3.41, 2.01], [3.07, 8.57, 8.06], [8.23, 7.95, 5.62], [10.52, 1.73, 10.05], [8.37, 10.37, 7.2], [0.17, 1.97, 6.0], [10.68, 10.11, 4.56], [4.51, 5.07, 3.78], [2.15, 2.58, 8.35], [3.71, 2.7, 6.01], [3.96, 10.34, 2.98], [10.12, 4.44, 9.02], [10.17, 9.58, 9.77], [3.95, 5.39, 7.05], [2.27, 5.71, 1.9], [10.15, 3.95, 1.03], [7.75, 6.29, 1.14], [6.65, 0.41, 1.91], [10.09, 9.18, 1.71], [4.69, 1.61, 10.73], [2.53, 4.84, 9.77], [8.6, 6.53, 8.16], [3.57, 7.78, 5.38], [7.57, 8.87, 2.64], [1.82, 8.15, 2.93], [7.92, 1.19, 9.77], [4.86, 9.64, 0.48], [6.52, 4.87, 7.0], [1.43, 4.85, 7.29], [5.82, 8.09, 7.43], [5.02, 6.69, 9.79], [10.06, 6.93, 10.72], [5.39, 0.02, 5.32], [8.22, 2.28, 7.2], [4.98, 7.48, 2.45], [10.03, 6.51, 3.11], [1.47, 0.43, 2.21], [2.22, 10.67, 10.12], [5.03, 10.65, 8.34], [7.2, 9.01, 9.84], [4.69, 2.25, 2.92], [2.11, 2.7, 1.0], [9.79, 5.1, 6.02], [0.64, 10.46, 7.7], [9.63, 1.22, 1.87], [4.91, 3.2, 8.6], [10.1, 3.76, 3.79], [1.75, 5.6, 4.81], [7.51, 5.66, 3.93], [1.97, 7.87, 10.61], [7.33, 3.89, 10.02], [2.09, 2.76, 3.83]], "Sn": [[6.68, 2.02, 3.15], [1.25, 8.93, 9.0], [5.6, 9.38, 2.37]], "Zn": [[5.4, 3.5, 10.5], [8.92, 4.9, 2.36], [8.38, 7.48, 3.73], [1.68, 9.83, 3.64], [5.47, 6.2, 7.99], [6.94, 3.33, 8.21]]}}, "density": {"method": "The volume that VASP's r²SCAN+rVV10 gave after the learned potential's quench.", "known_error": "It was 4% from the measured density (root mean square) in 45 oxide glasses and dense films.", "g_per_cm3": 6.56}, "thermal_conductivity": {"method": "Calculated by the harmonic theory of Allen and Feldman, in r²SCAN+rVV10 without spin, by our plane-wave PAW DFT code. That relaxed the cell's atoms again at its volume, to 0.003 eV/Å, and found its force constants by perturbation theory, at 500 eV and Γ. They were interpolated to 4×4×4 wavevectors, with the long-ranged forces of the Born charges. A mode's diffusivity sums its couplings to the others by the heat flux, and we gave that sum's delta function a Gaussian's standard deviation of 1 meV, which is four spacings of the lower half of the modes. The modes have Bose–Einstein statistics, and the structure is frozen at every temperature. Anharmonicity, the long free paths of sound waves, any electrons' heat and a film's interfaces are left out.", "known_error": "It usually reads low, and it failed its check on films. For about 55 bulk oxide glasses at room temperature, it gave a median 0.8 of the measured value, and 0.65 to 1.1 for eight in ten. About a quarter of those were measured as diffusivities, which we multiplied by our own heat capacities. For 19 oxide and nitride films the median was 0.8 too, but that range was 0.5 to 1.6, and it predicted the changes between one laboratory's films no better than assuming none. In–Zn and In–Ga–Zn oxides read 0.45 to 0.75, and no oxide of Hf or Zr could be checked. Other temperatures are nearly unchecked, and the cold values can be much lower still, as Si₃N₄'s was at 100 K.", "at_300_k_w_per_m_k": 0.761, "along_x_y_and_z_at_300_k_w_per_m_k": [0.748, 0.758, 0.777], "by_temperature_w_per_m_k": {"100 K": 0.432, "150 K": 0.565, "200 K": 0.657, "250 K": 0.719, "300 K": 0.761, "400 K": 0.812, "500 K": 0.839, "600 K": 0.855}}, "dielectric_response": {"method": "Perturbation theory in r²SCAN+rVV10 by our DFT code, on a shifted 2×2×2 mesh, with the ions' part from the harmonic modes at Γ. One soft mode can dominate that part in a cell.", "known_error": "These weren't themselves checked against measurements. In 356 oxide cells both constants were a median 2% above those of a method in VASP, whose static constant erred by about 25% against measured oxides. That one was 1.6 to 1.8 times too high for five of nine films with much La or Zr, and only 0.4 to 0.6 of the four highest measured constants, those of Nb₂O₅, SrTa₂O₆, LaLuO₃ and a bismuth borate.", "electronic_dielectric_constant": 4.43, "static_dielectric_constant": 16.5, "mean_born_charges_e": {"Ga": 2.94, "In": 3.25, "O": -2.12, "Sn": 3.97, "Zn": 2.17}}, "notes_on_the_results": {"remarks": ["1 of the 6 melts showed Bragg peaks at first, and ended amorphous only when cooled again, faster."]}, "run_times": ["r²SCAN+rVV10 relaxation, perturbation theory with a field and Allen–Feldman sums in our DFT code (96 atoms): 560 s on 16 vCPUs (AMD EPYC)."]}